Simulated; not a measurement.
{"series": "N, at the vacancy that O216 leaves in a stack of amorphous Al₂O₃ on amorphous InGa₃Zn₂O₈, and in stacks made from the same glass, by the channel's share of In among In and Ga", "what_changes": "the channel's share of In among In and Ga, and with it the glass's own bonds and built-in field, as it rearranged when its cations were replaced. So a change between members is partly an accident of this small cell, and needn't have the sign of the mean over a film", "about": "These values are gathered from the members' own records, and the series may have further members that aren't given here. A pair of members is compared in the methods that have both. The methods disagree on it if two put it in opposite orders, each by more than any stated margin, and it's otherwise too close to tell if one is within that margin. Signs are counted likewise. A percentage is null where the mean size is within the margin. Agreement between methods doesn't show that they're right.", "quantities": [{"quantity": "the binding energy against the free atoms or radicals, in eV, with the Fermi level at mid-gap in the material that each member names"}, {"quantity": "the energy that passivation takes up, in eV, with atoms exchanged with their elements and the Fermi level at mid-gap in the material that each member names"}, {"quantity": "the level +5/+4 with the passivant, in eV over the valence edge of the material that each member names", "methods_and_checks": [{"for": ["25%: a vacancy of O, with amorphous InGa₃Zn₂O₈", "75%: a vacancy of O, with amorphous In₃GaZn₂O₈"], "about": "Plane-wave PAW DFT, with waves that fade out about a cutoff of 510 eV and end at 561, the one k-point (¼, ¼, ¼) and 0.01 eV of Gaussian smearing. The meta-GGA r²SCAN and the screened hybrid HSE06 each relaxed all the atoms, at a fixed lattice. The learned potential PET-MAD proposed the forms. Each defect is in its lowest held charge, and a group such as OH is whole unless a note says otherwise. A layer's band edges are calculated apart, in the same functional on a k-mesh, and lined up by the potential at its inner atoms. They are the bulk material's, and lack a thin layer's confinement, though a monolayer's are those of the lone sheet. A crystal's have r²SCAN's shift from spin–orbit coupling, which nothing else has, and a glass's lie in the tails of its bands. Against 10 measured activation energies of H₂'s reaction with dangling bonds and of the H's loss, with zero-point terms, HSE06 was 0.35 eV off on average (16% of their size). That missed our marks, but beat predicting no change between like cases. The others' mean misses were: HISS 0.36 eV (17%), r²SCAN 0.39 eV (18%). At the Si and Ge of a channel, its barriers counted from H₂ in the gas were on average 0.33 eV too low (21%), and its energies to free an H atom 0.48 eV too high (18%). Some of the measured barriers count from H₂ dissolved in the oxide, which could move that first error by 0.1 eV (6%) either way. Those are all in Si, SiGe, SiC or SiO₂, and no other material's, passivant's or step's energy was checked. r²SCAN's anharmonic X–H stretches were on average 2.6% from 12 measured ones, some of them on free surfaces. That failed our check, as it did no better between like cases than predicting no change. Against 10 measured levels of dangling bonds at Si and SiC under SiO₂, HSE06 was 0.58 eV off on average (28% of the gap). That failed our check, as it did no better between like cases than predicting no change. On Si its +1/0 levels were on average 0.31 eV too low (28%), and its 0/−1 levels 0.13 eV too high (12%). On SiC those of a C adatom over a second-layer C, which may not be the measured centre, were 2.01 eV too high (62%). Against 46 measured levels of main-group defects in bulk crystals, placed in the middle of such stacks' channels, HSE06 gave a value for 43, and was 0.13 eV off on average (7% of the gap). That missed our marks, but beat predicting no change between like cases. Against 24 measured levels of transition metals placed likewise, HSE06 was 0.18 eV off on average (13% of the gap). That passed our check. Against 9 measured levels in insulators, which are less surely assigned, HSE06 gave a value for 7, and was 0.54 eV off on average (8% of the insulator's calculated gap), mostly too low. That missed our marks, but beat predicting no change between like cases. Against 36 measured valence offsets at insulators, HSE06 was 0.73 eV off on average (36% of their size), mostly too low. That missed our marks, but beat predicting no change between like cases. HSE06's isotropic hyperfine couplings were a median of 22% from 9 measured ones. That missed our marks, but beat predicting no change between like cases."}, {"for": ["50%: a vacancy of O, with amorphous InGaZnO₄"], "about": "Plane-wave PAW DFT, with waves that fade out about a cutoff of 510 eV and end at 561, the one k-point (¼, ¼, ¼) and 0.01 eV of Gaussian smearing. The meta-GGA r²SCAN and the screened hybrid HSE06 each relaxed all the atoms, at a fixed lattice. The learned potential PET-MAD proposed the forms. Each defect is in its lowest held charge, and a group such as OH is whole unless a note says otherwise. A layer's band edges are calculated apart, in the same functional on a k-mesh, and lined up by the potential at its inner atoms. They are the bulk material's, and lack a thin layer's confinement, though a monolayer's are those of the lone sheet. A crystal's have r²SCAN's shift from spin–orbit coupling, which nothing else has, and a glass's lie in the tails of its bands. Against 10 measured activation energies of H₂'s reaction with dangling bonds and of the H's loss, with zero-point terms, HSE06 was 0.35 eV off on average (16% of their size). That missed our marks, but beat predicting no change between like cases. The others' mean misses were: HISS 0.36 eV (17%), r²SCAN 0.39 eV (18%). At the Si and Ge of a channel, its barriers counted from H₂ in the gas were on average 0.33 eV too low (21%), and its energies to free an H atom 0.48 eV too high (18%). Some of the measured barriers count from H₂ dissolved in the oxide, which could move that first error by 0.1 eV (6%) either way. Those are all in Si, SiGe, SiC or SiO₂, and no other material's, passivant's or step's energy was checked. r²SCAN's anharmonic X–H stretches were on average 2.6% from 12 measured ones, some of them on free surfaces. That failed our check, as it did no better between like cases than predicting no change. Against 10 measured levels of dangling bonds at Si and SiC under SiO₂, HSE06 was 0.58 eV off on average (28% of the gap). That failed our check, as it did no better between like cases than predicting no change. On Si its +1/0 levels were on average 0.31 eV too low (28%), and its 0/−1 levels 0.13 eV too high (12%). On SiC those of a C adatom over a second-layer C, which may not be the measured centre, were 2.01 eV too high (62%). Against 46 measured levels of main-group defects in bulk crystals, placed in the middle of such stacks' channels, HSE06 gave a value for 43, and was 0.13 eV off on average (7% of the gap). That missed our marks, but beat predicting no change between like cases. Against 24 measured levels of transition metals placed likewise, HSE06 was 0.18 eV off on average (13% of the gap). That passed our check. Against 9 measured levels in insulators, which are less surely assigned, HSE06 gave a value for 7, and was 0.54 eV off on average (8% of the insulator's calculated gap), mostly too low. That missed our marks, but beat predicting no change between like cases. Against 36 measured valence offsets at insulators, HSE06 was 0.73 eV off on average (36% of their size), mostly too low. That missed our marks, but beat predicting no change between like cases. HSE06's isotropic hyperfine couplings were a median of 22% from 9 measured ones. That missed our marks, but beat predicting no change between like cases. For amorphous Al₂O₃ on amorphous InGaZnO₄, the HSE06 barrier for holes from amorphous InGaZnO₄ into amorphous Al₂O₃, as a mean over its interfaces, is 1.21 eV (127%) under one laboratory's measurement, and has the opposite sign, so which side's band edge is the higher is probably wrong here."}], "members": [{"member": "25%: a vacancy of O, with amorphous InGa₃Zn₂O₈", "note": "In HSE06's charge +5 the passivant has left the vacancy's neighbours, and bonds only to O138. That charge's energies and levels are those of the open vacancy with the passivant beside it. Bare: In charge +2 the atoms ended in different forms in HSE06 and r²SCAN, so part of their difference is one of structure. Bare: In HSE06's charge +2 the stack has rebonded well beyond the defect, and an atom over 5 Å away has moved by over 1 Å. Its energy and levels include that rearrangement. With the passivant: In r²SCAN charge +5 lies 1.25 eV lower, by its relaxation alone, once the defect has moved to a site nearby, which isn't counted here. With the passivant: In HSE06 these atoms have left their sites in the clean stack, by up to 3.2 Å: in charge +5, +4, +3 and +2, O138. The energies and levels of such a charge include that rearrangement. With the passivant: In charge +1 the atoms ended in different forms in HSE06 and r²SCAN, so part of their difference is one of structure. With the passivant: In HSE06 the far atoms' potential fits the model of charge +5 poorly, so its correction is less sure. ", "HSE06": 0.14, "HISS": 0.43, "TASK": -0.77, "r²SCAN": -0.59}, {"member": "50%: a vacancy of O, with amorphous InGaZnO₄", "note": "In HSE06's charge +5 and +4 the passivated vacancy has moved or spread, by the test that the bare one has. Such a charge's energies and levels include that rearrangement. Bare: In r²SCAN charge +2 lies 0.15 eV lower, by its relaxation alone, once the defect has moved to a site nearby, which isn't counted here. With the passivant: In HSE06 these atoms have left their sites in the clean stack, by up to 3.7 Å: in charge +5, N271, Ga6, O246 and O266; in charge +4, N271, Ga6, Zn60, O246 and O266; in charge +3 and +2, O266. The energies and levels of such a charge include that rearrangement. With the passivant: In charge +4 the atoms ended in different forms in HSE06 and r²SCAN, so part of their difference is one of structure. With the passivant: In HSE06's charge +4 the stack has rebonded well beyond the defect, and an atom over 5 Å away has moved by over 1 Å. Its energy and levels include that rearrangement. "}, {"member": "75%: a vacancy of O, with amorphous In₃GaZn₂O₈", "note": "In HSE06's charge +2 the passivant is beyond a covalent bond's length from every atom of the stack. With the passivant: In HSE06 these atoms have left their sites in the clean stack, by up to 2.0 Å: in charge +5, Zn47 and O226; in charge +4 and +3, O226. The energies and levels of such a charge include that rearrangement. With the passivant: In charge +1 the atoms ended in different forms in HSE06 and r²SCAN, so part of their difference is one of structure. ", "r²SCAN": 0.5}]}, {"quantity": "the level +4/+3 with the passivant, in eV over the valence edge of the material that each member names", "methods_and_checks": [{"for": ["25%: a vacancy of O, with amorphous InGa₃Zn₂O₈", "75%: a vacancy of O, with amorphous In₃GaZn₂O₈"], "about": "Plane-wave PAW DFT, with waves that fade out about a cutoff of 510 eV and end at 561, the one k-point (¼, ¼, ¼) and 0.01 eV of Gaussian smearing. The meta-GGA r²SCAN and the screened hybrid HSE06 each relaxed all the atoms, at a fixed lattice. The learned potential PET-MAD proposed the forms. Each defect is in its lowest held charge, and a group such as OH is whole unless a note says otherwise. A layer's band edges are calculated apart, in the same functional on a k-mesh, and lined up by the potential at its inner atoms. They are the bulk material's, and lack a thin layer's confinement, though a monolayer's are those of the lone sheet. A crystal's have r²SCAN's shift from spin–orbit coupling, which nothing else has, and a glass's lie in the tails of its bands. Against 10 measured activation energies of H₂'s reaction with dangling bonds and of the H's loss, with zero-point terms, HSE06 was 0.35 eV off on average (16% of their size). That missed our marks, but beat predicting no change between like cases. The others' mean misses were: HISS 0.36 eV (17%), r²SCAN 0.39 eV (18%). At the Si and Ge of a channel, its barriers counted from H₂ in the gas were on average 0.33 eV too low (21%), and its energies to free an H atom 0.48 eV too high (18%). Some of the measured barriers count from H₂ dissolved in the oxide, which could move that first error by 0.1 eV (6%) either way. Those are all in Si, SiGe, SiC or SiO₂, and no other material's, passivant's or step's energy was checked. r²SCAN's anharmonic X–H stretches were on average 2.6% from 12 measured ones, some of them on free surfaces. That failed our check, as it did no better between like cases than predicting no change. Against 10 measured levels of dangling bonds at Si and SiC under SiO₂, HSE06 was 0.58 eV off on average (28% of the gap). That failed our check, as it did no better between like cases than predicting no change. On Si its +1/0 levels were on average 0.31 eV too low (28%), and its 0/−1 levels 0.13 eV too high (12%). On SiC those of a C adatom over a second-layer C, which may not be the measured centre, were 2.01 eV too high (62%). Against 46 measured levels of main-group defects in bulk crystals, placed in the middle of such stacks' channels, HSE06 gave a value for 43, and was 0.13 eV off on average (7% of the gap). That missed our marks, but beat predicting no change between like cases. Against 24 measured levels of transition metals placed likewise, HSE06 was 0.18 eV off on average (13% of the gap). That passed our check. Against 9 measured levels in insulators, which are less surely assigned, HSE06 gave a value for 7, and was 0.54 eV off on average (8% of the insulator's calculated gap), mostly too low. That missed our marks, but beat predicting no change between like cases. Against 36 measured valence offsets at insulators, HSE06 was 0.73 eV off on average (36% of their size), mostly too low. That missed our marks, but beat predicting no change between like cases. HSE06's isotropic hyperfine couplings were a median of 22% from 9 measured ones. That missed our marks, but beat predicting no change between like cases."}, {"for": ["50%: a vacancy of O, with amorphous InGaZnO₄"], "about": "Plane-wave PAW DFT, with waves that fade out about a cutoff of 510 eV and end at 561, the one k-point (¼, ¼, ¼) and 0.01 eV of Gaussian smearing. The meta-GGA r²SCAN and the screened hybrid HSE06 each relaxed all the atoms, at a fixed lattice. The learned potential PET-MAD proposed the forms. Each defect is in its lowest held charge, and a group such as OH is whole unless a note says otherwise. A layer's band edges are calculated apart, in the same functional on a k-mesh, and lined up by the potential at its inner atoms. They are the bulk material's, and lack a thin layer's confinement, though a monolayer's are those of the lone sheet. A crystal's have r²SCAN's shift from spin–orbit coupling, which nothing else has, and a glass's lie in the tails of its bands. Against 10 measured activation energies of H₂'s reaction with dangling bonds and of the H's loss, with zero-point terms, HSE06 was 0.35 eV off on average (16% of their size). That missed our marks, but beat predicting no change between like cases. The others' mean misses were: HISS 0.36 eV (17%), r²SCAN 0.39 eV (18%). At the Si and Ge of a channel, its barriers counted from H₂ in the gas were on average 0.33 eV too low (21%), and its energies to free an H atom 0.48 eV too high (18%). Some of the measured barriers count from H₂ dissolved in the oxide, which could move that first error by 0.1 eV (6%) either way. Those are all in Si, SiGe, SiC or SiO₂, and no other material's, passivant's or step's energy was checked. r²SCAN's anharmonic X–H stretches were on average 2.6% from 12 measured ones, some of them on free surfaces. That failed our check, as it did no better between like cases than predicting no change. Against 10 measured levels of dangling bonds at Si and SiC under SiO₂, HSE06 was 0.58 eV off on average (28% of the gap). That failed our check, as it did no better between like cases than predicting no change. On Si its +1/0 levels were on average 0.31 eV too low (28%), and its 0/−1 levels 0.13 eV too high (12%). On SiC those of a C adatom over a second-layer C, which may not be the measured centre, were 2.01 eV too high (62%). Against 46 measured levels of main-group defects in bulk crystals, placed in the middle of such stacks' channels, HSE06 gave a value for 43, and was 0.13 eV off on average (7% of the gap). That missed our marks, but beat predicting no change between like cases. Against 24 measured levels of transition metals placed likewise, HSE06 was 0.18 eV off on average (13% of the gap). That passed our check. Against 9 measured levels in insulators, which are less surely assigned, HSE06 gave a value for 7, and was 0.54 eV off on average (8% of the insulator's calculated gap), mostly too low. That missed our marks, but beat predicting no change between like cases. Against 36 measured valence offsets at insulators, HSE06 was 0.73 eV off on average (36% of their size), mostly too low. That missed our marks, but beat predicting no change between like cases. HSE06's isotropic hyperfine couplings were a median of 22% from 9 measured ones. That missed our marks, but beat predicting no change between like cases. For amorphous Al₂O₃ on amorphous InGaZnO₄, the HSE06 barrier for holes from amorphous InGaZnO₄ into amorphous Al₂O₃, as a mean over its interfaces, is 1.21 eV (127%) under one laboratory's measurement, and has the opposite sign, so which side's band edge is the higher is probably wrong here."}], "members": [{"member": "25%: a vacancy of O, with amorphous InGa₃Zn₂O₈", "note": "In HSE06's charge +5 the passivant has left the vacancy's neighbours, and bonds only to O138. That charge's energies and levels are those of the open vacancy with the passivant beside it. Bare: In charge +2 the atoms ended in different forms in HSE06 and r²SCAN, so part of their difference is one of structure. Bare: In HSE06's charge +2 the stack has rebonded well beyond the defect, and an atom over 5 Å away has moved by over 1 Å. Its energy and levels include that rearrangement. With the passivant: In r²SCAN charge +5 lies 1.25 eV lower, by its relaxation alone, once the defect has moved to a site nearby, which isn't counted here. With the passivant: In HSE06 these atoms have left their sites in the clean stack, by up to 3.2 Å: in charge +5, +4, +3 and +2, O138. The energies and levels of such a charge include that rearrangement. With the passivant: In charge +1 the atoms ended in different forms in HSE06 and r²SCAN, so part of their difference is one of structure. With the passivant: In HSE06 the far atoms' potential fits the model of charge +5 poorly, so its correction is less sure. ", "HSE06": 1.0, "HISS": 1.44, "TASK": 0.07, "r²SCAN": 0.22}, {"member": "50%: a vacancy of O, with amorphous InGaZnO₄", "note": "In HSE06 these two charges are never the lowest together. In HSE06's charge +5 and +4 the passivated vacancy has moved or spread, by the test that the bare one has. Such a charge's energies and levels include that rearrangement. Bare: In r²SCAN charge +2 lies 0.15 eV lower, by its relaxation alone, once the defect has moved to a site nearby, which isn't counted here. With the passivant: In HSE06 these atoms have left their sites in the clean stack, by up to 3.7 Å: in charge +5, N271, Ga6, O246 and O266; in charge +4, N271, Ga6, Zn60, O246 and O266; in charge +3 and +2, O266. The energies and levels of such a charge include that rearrangement. With the passivant: In charge +4 the atoms ended in different forms in HSE06 and r²SCAN, so part of their difference is one of structure. With the passivant: In HSE06's charge +4 the stack has rebonded well beyond the defect, and an atom over 5 Å away has moved by over 1 Å. Its energy and levels include that rearrangement. ", "HSE06": 2.9, "HISS": 3.5, "TASK": 1.47, "r²SCAN": 0.81}, {"member": "75%: a vacancy of O, with amorphous In₃GaZn₂O₈", "note": "In HSE06 these two charges are never the lowest together. In HSE06's charge +2 the passivant is beyond a covalent bond's length from every atom of the stack. With the passivant: In HSE06 these atoms have left their sites in the clean stack, by up to 2.0 Å: in charge +5, Zn47 and O226; in charge +4 and +3, O226. The energies and levels of such a charge include that rearrangement. With the passivant: In charge +1 the atoms ended in different forms in HSE06 and r²SCAN, so part of their difference is one of structure. ", "HSE06": 2.1, "HISS": 2.72, "TASK": 1.22, "r²SCAN": 1.16}], "agreement": {"margin": 0.05, "HISS against HSE06": {"on_each_member's_sign": {"agree": 3, "disagree": 0}, "on_each_pair's_order": {"agree": 3, "disagree": 0}, "mean_difference": 0.553, "mean_absolute_difference_as_percent_of_the_mean_size": 27.7, "mean_absolute_difference_in_changes_between_members_as_percent_of_their_mean_size": 9.5}, "TASK against HSE06": {"on_each_member's_sign": {"agree": 3, "disagree": 0}, "on_each_pair's_order": {"agree": 3, "disagree": 0}, "mean_difference": -1.08, "mean_absolute_difference_as_percent_of_the_mean_size": 54.0, "mean_absolute_difference_in_changes_between_members_as_percent_of_their_mean_size": 28.9}, "r²SCAN against HSE06": {"on_each_member's_sign": {"agree": 3, "disagree": 0}, "on_each_pair's_order": {"agree": 2, "disagree": 1}, "mean_difference": -1.27, "mean_absolute_difference_as_percent_of_the_mean_size": 63.5, "mean_absolute_difference_in_changes_between_members_as_percent_of_their_mean_size": 68.9}}}, {"quantity": "the level +3/+2 with the passivant, in eV over the valence edge of the material that each member names", "methods_and_checks": [{"for": ["25%: a vacancy of O, with amorphous InGa₃Zn₂O₈", "75%: a vacancy of O, with amorphous In₃GaZn₂O₈"], "about": "Plane-wave PAW DFT, with waves that fade out about a cutoff of 510 eV and end at 561, the one k-point (¼, ¼, ¼) and 0.01 eV of Gaussian smearing. The meta-GGA r²SCAN and the screened hybrid HSE06 each relaxed all the atoms, at a fixed lattice. The learned potential PET-MAD proposed the forms. Each defect is in its lowest held charge, and a group such as OH is whole unless a note says otherwise. A layer's band edges are calculated apart, in the same functional on a k-mesh, and lined up by the potential at its inner atoms. They are the bulk material's, and lack a thin layer's confinement, though a monolayer's are those of the lone sheet. A crystal's have r²SCAN's shift from spin–orbit coupling, which nothing else has, and a glass's lie in the tails of its bands. Against 10 measured activation energies of H₂'s reaction with dangling bonds and of the H's loss, with zero-point terms, HSE06 was 0.35 eV off on average (16% of their size). That missed our marks, but beat predicting no change between like cases. The others' mean misses were: HISS 0.36 eV (17%), r²SCAN 0.39 eV (18%). At the Si and Ge of a channel, its barriers counted from H₂ in the gas were on average 0.33 eV too low (21%), and its energies to free an H atom 0.48 eV too high (18%). Some of the measured barriers count from H₂ dissolved in the oxide, which could move that first error by 0.1 eV (6%) either way. Those are all in Si, SiGe, SiC or SiO₂, and no other material's, passivant's or step's energy was checked. r²SCAN's anharmonic X–H stretches were on average 2.6% from 12 measured ones, some of them on free surfaces. That failed our check, as it did no better between like cases than predicting no change. Against 10 measured levels of dangling bonds at Si and SiC under SiO₂, HSE06 was 0.58 eV off on average (28% of the gap). That failed our check, as it did no better between like cases than predicting no change. On Si its +1/0 levels were on average 0.31 eV too low (28%), and its 0/−1 levels 0.13 eV too high (12%). On SiC those of a C adatom over a second-layer C, which may not be the measured centre, were 2.01 eV too high (62%). Against 46 measured levels of main-group defects in bulk crystals, placed in the middle of such stacks' channels, HSE06 gave a value for 43, and was 0.13 eV off on average (7% of the gap). That missed our marks, but beat predicting no change between like cases. Against 24 measured levels of transition metals placed likewise, HSE06 was 0.18 eV off on average (13% of the gap). That passed our check. Against 9 measured levels in insulators, which are less surely assigned, HSE06 gave a value for 7, and was 0.54 eV off on average (8% of the insulator's calculated gap), mostly too low. That missed our marks, but beat predicting no change between like cases. Against 36 measured valence offsets at insulators, HSE06 was 0.73 eV off on average (36% of their size), mostly too low. That missed our marks, but beat predicting no change between like cases. HSE06's isotropic hyperfine couplings were a median of 22% from 9 measured ones. That missed our marks, but beat predicting no change between like cases."}, {"for": ["50%: a vacancy of O, with amorphous InGaZnO₄"], "about": "Plane-wave PAW DFT, with waves that fade out about a cutoff of 510 eV and end at 561, the one k-point (¼, ¼, ¼) and 0.01 eV of Gaussian smearing. The meta-GGA r²SCAN and the screened hybrid HSE06 each relaxed all the atoms, at a fixed lattice. The learned potential PET-MAD proposed the forms. Each defect is in its lowest held charge, and a group such as OH is whole unless a note says otherwise. A layer's band edges are calculated apart, in the same functional on a k-mesh, and lined up by the potential at its inner atoms. They are the bulk material's, and lack a thin layer's confinement, though a monolayer's are those of the lone sheet. A crystal's have r²SCAN's shift from spin–orbit coupling, which nothing else has, and a glass's lie in the tails of its bands. Against 10 measured activation energies of H₂'s reaction with dangling bonds and of the H's loss, with zero-point terms, HSE06 was 0.35 eV off on average (16% of their size). That missed our marks, but beat predicting no change between like cases. The others' mean misses were: HISS 0.36 eV (17%), r²SCAN 0.39 eV (18%). At the Si and Ge of a channel, its barriers counted from H₂ in the gas were on average 0.33 eV too low (21%), and its energies to free an H atom 0.48 eV too high (18%). Some of the measured barriers count from H₂ dissolved in the oxide, which could move that first error by 0.1 eV (6%) either way. Those are all in Si, SiGe, SiC or SiO₂, and no other material's, passivant's or step's energy was checked. r²SCAN's anharmonic X–H stretches were on average 2.6% from 12 measured ones, some of them on free surfaces. That failed our check, as it did no better between like cases than predicting no change. Against 10 measured levels of dangling bonds at Si and SiC under SiO₂, HSE06 was 0.58 eV off on average (28% of the gap). That failed our check, as it did no better between like cases than predicting no change. On Si its +1/0 levels were on average 0.31 eV too low (28%), and its 0/−1 levels 0.13 eV too high (12%). On SiC those of a C adatom over a second-layer C, which may not be the measured centre, were 2.01 eV too high (62%). Against 46 measured levels of main-group defects in bulk crystals, placed in the middle of such stacks' channels, HSE06 gave a value for 43, and was 0.13 eV off on average (7% of the gap). That missed our marks, but beat predicting no change between like cases. Against 24 measured levels of transition metals placed likewise, HSE06 was 0.18 eV off on average (13% of the gap). That passed our check. Against 9 measured levels in insulators, which are less surely assigned, HSE06 gave a value for 7, and was 0.54 eV off on average (8% of the insulator's calculated gap), mostly too low. That missed our marks, but beat predicting no change between like cases. Against 36 measured valence offsets at insulators, HSE06 was 0.73 eV off on average (36% of their size), mostly too low. That missed our marks, but beat predicting no change between like cases. HSE06's isotropic hyperfine couplings were a median of 22% from 9 measured ones. That missed our marks, but beat predicting no change between like cases. For amorphous Al₂O₃ on amorphous InGaZnO₄, the HSE06 barrier for holes from amorphous InGaZnO₄ into amorphous Al₂O₃, as a mean over its interfaces, is 1.21 eV (127%) under one laboratory's measurement, and has the opposite sign, so which side's band edge is the higher is probably wrong here."}], "members": [{"member": "25%: a vacancy of O, with amorphous InGa₃Zn₂O₈", "note": "In HSE06's charge +5 the passivant has left the vacancy's neighbours, and bonds only to O138. That charge's energies and levels are those of the open vacancy with the passivant beside it. Bare: In charge +2 the atoms ended in different forms in HSE06 and r²SCAN, so part of their difference is one of structure. Bare: In HSE06's charge +2 the stack has rebonded well beyond the defect, and an atom over 5 Å away has moved by over 1 Å. Its energy and levels include that rearrangement. With the passivant: In r²SCAN charge +5 lies 1.25 eV lower, by its relaxation alone, once the defect has moved to a site nearby, which isn't counted here. With the passivant: In HSE06 these atoms have left their sites in the clean stack, by up to 3.2 Å: in charge +5, +4, +3 and +2, O138. The energies and levels of such a charge include that rearrangement. With the passivant: In charge +1 the atoms ended in different forms in HSE06 and r²SCAN, so part of their difference is one of structure. With the passivant: In HSE06 the far atoms' potential fits the model of charge +5 poorly, so its correction is less sure. ", "HSE06": 1.6, "HISS": 2.17, "TASK": 1.02, "r²SCAN": 0.71}, {"member": "50%: a vacancy of O, with amorphous InGaZnO₄", "note": "In HSE06 these two charges are never the lowest together. In HSE06's charge +5 and +4 the passivated vacancy has moved or spread, by the test that the bare one has. Such a charge's energies and levels include that rearrangement. Bare: In r²SCAN charge +2 lies 0.15 eV lower, by its relaxation alone, once the defect has moved to a site nearby, which isn't counted here. With the passivant: In HSE06 these atoms have left their sites in the clean stack, by up to 3.7 Å: in charge +5, N271, Ga6, O246 and O266; in charge +4, N271, Ga6, Zn60, O246 and O266; in charge +3 and +2, O266. The energies and levels of such a charge include that rearrangement. With the passivant: In charge +4 the atoms ended in different forms in HSE06 and r²SCAN, so part of their difference is one of structure. With the passivant: In HSE06's charge +4 the stack has rebonded well beyond the defect, and an atom over 5 Å away has moved by over 1 Å. Its energy and levels include that rearrangement. ", "HSE06": 1.42, "HISS": 1.86, "TASK": 1.1, "r²SCAN": 0.6}, {"member": "75%: a vacancy of O, with amorphous In₃GaZn₂O₈", "note": "In HSE06 these two charges are never the lowest together. In HSE06's charge +2 the passivant is beyond a covalent bond's length from every atom of the stack. With the passivant: In HSE06 these atoms have left their sites in the clean stack, by up to 2.0 Å: in charge +5, Zn47 and O226; in charge +4 and +3, O226. The energies and levels of such a charge include that rearrangement. With the passivant: In charge +1 the atoms ended in different forms in HSE06 and r²SCAN, so part of their difference is one of structure. ", "HSE06": 3.13, "HISS": 3.31, "TASK": 1.03}], "agreement": {"margin": 0.05, "HISS against HSE06": {"on_each_member's_sign": {"agree": 3, "disagree": 0}, "on_each_pair's_order": {"agree": 3, "disagree": 0}, "mean_difference": 0.397, "mean_absolute_difference_as_percent_of_the_mean_size": 19.3, "mean_absolute_difference_in_changes_between_members_as_percent_of_their_mean_size": 22.8}, "TASK against HSE06": {"on_each_member's_sign": {"agree": 3, "disagree": 0}, "on_each_pair's_order": {"agree": 0, "disagree": 2, "too_close_to_tell": 1}, "mean_difference": -1.0, "mean_absolute_difference_as_percent_of_the_mean_size": 48.8, "mean_absolute_difference_in_changes_between_members_as_percent_of_their_mean_size": 104.1}, "r²SCAN against HSE06": {"on_each_member's_sign": {"agree": 2, "disagree": 0}, "on_each_pair's_order": {"agree": 1, "disagree": 0}, "mean_difference": -0.855, "mean_absolute_difference_as_percent_of_the_mean_size": 56.6, "mean_absolute_difference_in_changes_between_members_as_percent_of_their_mean_size": 38.9}}}, {"quantity": "the level +2/+1 with the passivant, in eV over the valence edge of the material that each member names", "methods_and_checks": [{"for": ["25%: a vacancy of O, with amorphous InGa₃Zn₂O₈", "75%: a vacancy of O, with amorphous In₃GaZn₂O₈"], "about": "Plane-wave PAW DFT, with waves that fade out about a cutoff of 510 eV and end at 561, the one k-point (¼, ¼, ¼) and 0.01 eV of Gaussian smearing. The meta-GGA r²SCAN and the screened hybrid HSE06 each relaxed all the atoms, at a fixed lattice. The learned potential PET-MAD proposed the forms. Each defect is in its lowest held charge, and a group such as OH is whole unless a note says otherwise. A layer's band edges are calculated apart, in the same functional on a k-mesh, and lined up by the potential at its inner atoms. They are the bulk material's, and lack a thin layer's confinement, though a monolayer's are those of the lone sheet. A crystal's have r²SCAN's shift from spin–orbit coupling, which nothing else has, and a glass's lie in the tails of its bands. Against 10 measured activation energies of H₂'s reaction with dangling bonds and of the H's loss, with zero-point terms, HSE06 was 0.35 eV off on average (16% of their size). That missed our marks, but beat predicting no change between like cases. The others' mean misses were: HISS 0.36 eV (17%), r²SCAN 0.39 eV (18%). At the Si and Ge of a channel, its barriers counted from H₂ in the gas were on average 0.33 eV too low (21%), and its energies to free an H atom 0.48 eV too high (18%). Some of the measured barriers count from H₂ dissolved in the oxide, which could move that first error by 0.1 eV (6%) either way. Those are all in Si, SiGe, SiC or SiO₂, and no other material's, passivant's or step's energy was checked. r²SCAN's anharmonic X–H stretches were on average 2.6% from 12 measured ones, some of them on free surfaces. That failed our check, as it did no better between like cases than predicting no change. Against 10 measured levels of dangling bonds at Si and SiC under SiO₂, HSE06 was 0.58 eV off on average (28% of the gap). That failed our check, as it did no better between like cases than predicting no change. On Si its +1/0 levels were on average 0.31 eV too low (28%), and its 0/−1 levels 0.13 eV too high (12%). On SiC those of a C adatom over a second-layer C, which may not be the measured centre, were 2.01 eV too high (62%). Against 46 measured levels of main-group defects in bulk crystals, placed in the middle of such stacks' channels, HSE06 gave a value for 43, and was 0.13 eV off on average (7% of the gap). That missed our marks, but beat predicting no change between like cases. Against 24 measured levels of transition metals placed likewise, HSE06 was 0.18 eV off on average (13% of the gap). That passed our check. Against 9 measured levels in insulators, which are less surely assigned, HSE06 gave a value for 7, and was 0.54 eV off on average (8% of the insulator's calculated gap), mostly too low. That missed our marks, but beat predicting no change between like cases. Against 36 measured valence offsets at insulators, HSE06 was 0.73 eV off on average (36% of their size), mostly too low. That missed our marks, but beat predicting no change between like cases. HSE06's isotropic hyperfine couplings were a median of 22% from 9 measured ones. That missed our marks, but beat predicting no change between like cases."}, {"for": ["50%: a vacancy of O, with amorphous InGaZnO₄"], "about": "Plane-wave PAW DFT, with waves that fade out about a cutoff of 510 eV and end at 561, the one k-point (¼, ¼, ¼) and 0.01 eV of Gaussian smearing. The meta-GGA r²SCAN and the screened hybrid HSE06 each relaxed all the atoms, at a fixed lattice. The learned potential PET-MAD proposed the forms. Each defect is in its lowest held charge, and a group such as OH is whole unless a note says otherwise. A layer's band edges are calculated apart, in the same functional on a k-mesh, and lined up by the potential at its inner atoms. They are the bulk material's, and lack a thin layer's confinement, though a monolayer's are those of the lone sheet. A crystal's have r²SCAN's shift from spin–orbit coupling, which nothing else has, and a glass's lie in the tails of its bands. Against 10 measured activation energies of H₂'s reaction with dangling bonds and of the H's loss, with zero-point terms, HSE06 was 0.35 eV off on average (16% of their size). That missed our marks, but beat predicting no change between like cases. The others' mean misses were: HISS 0.36 eV (17%), r²SCAN 0.39 eV (18%). At the Si and Ge of a channel, its barriers counted from H₂ in the gas were on average 0.33 eV too low (21%), and its energies to free an H atom 0.48 eV too high (18%). Some of the measured barriers count from H₂ dissolved in the oxide, which could move that first error by 0.1 eV (6%) either way. Those are all in Si, SiGe, SiC or SiO₂, and no other material's, passivant's or step's energy was checked. r²SCAN's anharmonic X–H stretches were on average 2.6% from 12 measured ones, some of them on free surfaces. That failed our check, as it did no better between like cases than predicting no change. Against 10 measured levels of dangling bonds at Si and SiC under SiO₂, HSE06 was 0.58 eV off on average (28% of the gap). That failed our check, as it did no better between like cases than predicting no change. On Si its +1/0 levels were on average 0.31 eV too low (28%), and its 0/−1 levels 0.13 eV too high (12%). On SiC those of a C adatom over a second-layer C, which may not be the measured centre, were 2.01 eV too high (62%). Against 46 measured levels of main-group defects in bulk crystals, placed in the middle of such stacks' channels, HSE06 gave a value for 43, and was 0.13 eV off on average (7% of the gap). That missed our marks, but beat predicting no change between like cases. Against 24 measured levels of transition metals placed likewise, HSE06 was 0.18 eV off on average (13% of the gap). That passed our check. Against 9 measured levels in insulators, which are less surely assigned, HSE06 gave a value for 7, and was 0.54 eV off on average (8% of the insulator's calculated gap), mostly too low. That missed our marks, but beat predicting no change between like cases. Against 36 measured valence offsets at insulators, HSE06 was 0.73 eV off on average (36% of their size), mostly too low. That missed our marks, but beat predicting no change between like cases. HSE06's isotropic hyperfine couplings were a median of 22% from 9 measured ones. That missed our marks, but beat predicting no change between like cases. For amorphous Al₂O₃ on amorphous InGaZnO₄, the HSE06 barrier for holes from amorphous InGaZnO₄ into amorphous Al₂O₃, as a mean over its interfaces, is 1.21 eV (127%) under one laboratory's measurement, and has the opposite sign, so which side's band edge is the higher is probably wrong here."}], "members": [{"member": "25%: a vacancy of O, with amorphous InGa₃Zn₂O₈", "note": "In HSE06 these two charges are never the lowest together. In HSE06's charge +5 the passivant has left the vacancy's neighbours, and bonds only to O138. That charge's energies and levels are those of the open vacancy with the passivant beside it. Bare: In charge +2 the atoms ended in different forms in HSE06 and r²SCAN, so part of their difference is one of structure. Bare: In HSE06's charge +2 the stack has rebonded well beyond the defect, and an atom over 5 Å away has moved by over 1 Å. Its energy and levels include that rearrangement. With the passivant: In r²SCAN charge +5 lies 1.25 eV lower, by its relaxation alone, once the defect has moved to a site nearby, which isn't counted here. With the passivant: In HSE06 these atoms have left their sites in the clean stack, by up to 3.2 Å: in charge +5, +4, +3 and +2, O138. The energies and levels of such a charge include that rearrangement. With the passivant: In charge +1 the atoms ended in different forms in HSE06 and r²SCAN, so part of their difference is one of structure. With the passivant: In HSE06 the far atoms' potential fits the model of charge +5 poorly, so its correction is less sure. ", "HSE06": 2.78, "HISS": 3.4, "TASK": 1.83, "r²SCAN": 1.84}, {"member": "50%: a vacancy of O, with amorphous InGaZnO₄", "note": "In HSE06 these two charges are never the lowest together. In HSE06's charge +5 and +4 the passivated vacancy has moved or spread, by the test that the bare one has. Such a charge's energies and levels include that rearrangement. Bare: In r²SCAN charge +2 lies 0.15 eV lower, by its relaxation alone, once the defect has moved to a site nearby, which isn't counted here. With the passivant: In HSE06 these atoms have left their sites in the clean stack, by up to 3.7 Å: in charge +5, N271, Ga6, O246 and O266; in charge +4, N271, Ga6, Zn60, O246 and O266; in charge +3 and +2, O266. The energies and levels of such a charge include that rearrangement. With the passivant: In charge +4 the atoms ended in different forms in HSE06 and r²SCAN, so part of their difference is one of structure. With the passivant: In HSE06's charge +4 the stack has rebonded well beyond the defect, and an atom over 5 Å away has moved by over 1 Å. Its energy and levels include that rearrangement. ", "HSE06": 2.52, "HISS": 3.28, "TASK": 1.19, "r²SCAN": 1.54}, {"member": "75%: a vacancy of O, with amorphous In₃GaZn₂O₈", "note": "In HSE06 these two charges are never the lowest together. In HSE06's charge +2 the passivant is beyond a covalent bond's length from every atom of the stack. With the passivant: In HSE06 these atoms have left their sites in the clean stack, by up to 2.0 Å: in charge +5, Zn47 and O226; in charge +4 and +3, O226. The energies and levels of such a charge include that rearrangement. With the passivant: In charge +1 the atoms ended in different forms in HSE06 and r²SCAN, so part of their difference is one of structure. ", "HSE06": 0.68, "HISS": 1.27, "TASK": 0.27}], "agreement": {"margin": 0.05, "HISS against HSE06": {"on_each_member's_sign": {"agree": 3, "disagree": 0}, "on_each_pair's_order": {"agree": 3, "disagree": 0}, "mean_difference": 0.657, "mean_absolute_difference_as_percent_of_the_mean_size": 32.9, "mean_absolute_difference_in_changes_between_members_as_percent_of_their_mean_size": 8.1}, "TASK against HSE06": {"on_each_member's_sign": {"agree": 3, "disagree": 0}, "on_each_pair's_order": {"agree": 3, "disagree": 0}, "mean_difference": -0.897, "mean_absolute_difference_as_percent_of_the_mean_size": 45.0, "mean_absolute_difference_in_changes_between_members_as_percent_of_their_mean_size": 43.8}, "r²SCAN against HSE06": {"on_each_member's_sign": {"agree": 2, "disagree": 0}, "on_each_pair's_order": {"agree": 1, "disagree": 0}, "mean_difference": -0.96, "mean_absolute_difference_as_percent_of_the_mean_size": 36.2, "mean_absolute_difference_in_changes_between_members_as_percent_of_their_mean_size": 15.4}}}, {"quantity": "the level +2/0 with the passivant, in eV over the valence edge of the material that each member names", "methods_and_checks": [{"for": ["25%: a vacancy of O, with amorphous InGa₃Zn₂O₈"], "about": "Plane-wave PAW DFT, with waves that fade out about a cutoff of 510 eV and end at 561, the one k-point (¼, ¼, ¼) and 0.01 eV of Gaussian smearing. The meta-GGA r²SCAN and the screened hybrid HSE06 each relaxed all the atoms, at a fixed lattice. The learned potential PET-MAD proposed the forms. Each defect is in its lowest held charge, and a group such as OH is whole unless a note says otherwise. A layer's band edges are calculated apart, in the same functional on a k-mesh, and lined up by the potential at its inner atoms. They are the bulk material's, and lack a thin layer's confinement, though a monolayer's are those of the lone sheet. A crystal's have r²SCAN's shift from spin–orbit coupling, which nothing else has, and a glass's lie in the tails of its bands. Against 10 measured activation energies of H₂'s reaction with dangling bonds and of the H's loss, with zero-point terms, HSE06 was 0.35 eV off on average (16% of their size). That missed our marks, but beat predicting no change between like cases. The others' mean misses were: HISS 0.36 eV (17%), r²SCAN 0.39 eV (18%). At the Si and Ge of a channel, its barriers counted from H₂ in the gas were on average 0.33 eV too low (21%), and its energies to free an H atom 0.48 eV too high (18%). Some of the measured barriers count from H₂ dissolved in the oxide, which could move that first error by 0.1 eV (6%) either way. Those are all in Si, SiGe, SiC or SiO₂, and no other material's, passivant's or step's energy was checked. r²SCAN's anharmonic X–H stretches were on average 2.6% from 12 measured ones, some of them on free surfaces. That failed our check, as it did no better between like cases than predicting no change. Against 10 measured levels of dangling bonds at Si and SiC under SiO₂, HSE06 was 0.58 eV off on average (28% of the gap). That failed our check, as it did no better between like cases than predicting no change. On Si its +1/0 levels were on average 0.31 eV too low (28%), and its 0/−1 levels 0.13 eV too high (12%). On SiC those of a C adatom over a second-layer C, which may not be the measured centre, were 2.01 eV too high (62%). Against 46 measured levels of main-group defects in bulk crystals, placed in the middle of such stacks' channels, HSE06 gave a value for 43, and was 0.13 eV off on average (7% of the gap). That missed our marks, but beat predicting no change between like cases. Against 24 measured levels of transition metals placed likewise, HSE06 was 0.18 eV off on average (13% of the gap). That passed our check. Against 9 measured levels in insulators, which are less surely assigned, HSE06 gave a value for 7, and was 0.54 eV off on average (8% of the insulator's calculated gap), mostly too low. That missed our marks, but beat predicting no change between like cases. Against 36 measured valence offsets at insulators, HSE06 was 0.73 eV off on average (36% of their size), mostly too low. That missed our marks, but beat predicting no change between like cases. HSE06's isotropic hyperfine couplings were a median of 22% from 9 measured ones. That missed our marks, but beat predicting no change between like cases."}, {"for": ["50%: a vacancy of O, with amorphous InGaZnO₄"], "about": "Plane-wave PAW DFT, with waves that fade out about a cutoff of 510 eV and end at 561, the one k-point (¼, ¼, ¼) and 0.01 eV of Gaussian smearing. The meta-GGA r²SCAN and the screened hybrid HSE06 each relaxed all the atoms, at a fixed lattice. The learned potential PET-MAD proposed the forms. Each defect is in its lowest held charge, and a group such as OH is whole unless a note says otherwise. A layer's band edges are calculated apart, in the same functional on a k-mesh, and lined up by the potential at its inner atoms. They are the bulk material's, and lack a thin layer's confinement, though a monolayer's are those of the lone sheet. A crystal's have r²SCAN's shift from spin–orbit coupling, which nothing else has, and a glass's lie in the tails of its bands. Against 10 measured activation energies of H₂'s reaction with dangling bonds and of the H's loss, with zero-point terms, HSE06 was 0.35 eV off on average (16% of their size). That missed our marks, but beat predicting no change between like cases. The others' mean misses were: HISS 0.36 eV (17%), r²SCAN 0.39 eV (18%). At the Si and Ge of a channel, its barriers counted from H₂ in the gas were on average 0.33 eV too low (21%), and its energies to free an H atom 0.48 eV too high (18%). Some of the measured barriers count from H₂ dissolved in the oxide, which could move that first error by 0.1 eV (6%) either way. Those are all in Si, SiGe, SiC or SiO₂, and no other material's, passivant's or step's energy was checked. r²SCAN's anharmonic X–H stretches were on average 2.6% from 12 measured ones, some of them on free surfaces. That failed our check, as it did no better between like cases than predicting no change. Against 10 measured levels of dangling bonds at Si and SiC under SiO₂, HSE06 was 0.58 eV off on average (28% of the gap). That failed our check, as it did no better between like cases than predicting no change. On Si its +1/0 levels were on average 0.31 eV too low (28%), and its 0/−1 levels 0.13 eV too high (12%). On SiC those of a C adatom over a second-layer C, which may not be the measured centre, were 2.01 eV too high (62%). Against 46 measured levels of main-group defects in bulk crystals, placed in the middle of such stacks' channels, HSE06 gave a value for 43, and was 0.13 eV off on average (7% of the gap). That missed our marks, but beat predicting no change between like cases. Against 24 measured levels of transition metals placed likewise, HSE06 was 0.18 eV off on average (13% of the gap). That passed our check. Against 9 measured levels in insulators, which are less surely assigned, HSE06 gave a value for 7, and was 0.54 eV off on average (8% of the insulator's calculated gap), mostly too low. That missed our marks, but beat predicting no change between like cases. Against 36 measured valence offsets at insulators, HSE06 was 0.73 eV off on average (36% of their size), mostly too low. That missed our marks, but beat predicting no change between like cases. HSE06's isotropic hyperfine couplings were a median of 22% from 9 measured ones. That missed our marks, but beat predicting no change between like cases. For amorphous Al₂O₃ on amorphous InGaZnO₄, the HSE06 barrier for holes from amorphous InGaZnO₄ into amorphous Al₂O₃, as a mean over its interfaces, is 1.21 eV (127%) under one laboratory's measurement, and has the opposite sign, so which side's band edge is the higher is probably wrong here."}], "members": [{"member": "25%: a vacancy of O, with amorphous InGa₃Zn₂O₈", "note": "In HSE06's charge +5 the passivant has left the vacancy's neighbours, and bonds only to O138. That charge's energies and levels are those of the open vacancy with the passivant beside it. Bare: In charge +2 the atoms ended in different forms in HSE06 and r²SCAN, so part of their difference is one of structure. Bare: In HSE06's charge +2 the stack has rebonded well beyond the defect, and an atom over 5 Å away has moved by over 1 Å. Its energy and levels include that rearrangement. With the passivant: In r²SCAN charge +5 lies 1.25 eV lower, by its relaxation alone, once the defect has moved to a site nearby, which isn't counted here. With the passivant: In HSE06 these atoms have left their sites in the clean stack, by up to 3.2 Å: in charge +5, +4, +3 and +2, O138. The energies and levels of such a charge include that rearrangement. With the passivant: In charge +1 the atoms ended in different forms in HSE06 and r²SCAN, so part of their difference is one of structure. With the passivant: In HSE06 the far atoms' potential fits the model of charge +5 poorly, so its correction is less sure. ", "HSE06": 2.45, "HISS": 3.0, "TASK": 1.08}, {"member": "50%: a vacancy of O, with amorphous InGaZnO₄", "note": "In HSE06's charge +5 and +4 the passivated vacancy has moved or spread, by the test that the bare one has. Such a charge's energies and levels include that rearrangement. Bare: In r²SCAN charge +2 lies 0.15 eV lower, by its relaxation alone, once the defect has moved to a site nearby, which isn't counted here. With the passivant: In HSE06 these atoms have left their sites in the clean stack, by up to 3.7 Å: in charge +5, N271, Ga6, O246 and O266; in charge +4, N271, Ga6, Zn60, O246 and O266; in charge +3 and +2, O266. The energies and levels of such a charge include that rearrangement. With the passivant: In charge +4 the atoms ended in different forms in HSE06 and r²SCAN, so part of their difference is one of structure. With the passivant: In HSE06's charge +4 the stack has rebonded well beyond the defect, and an atom over 5 Å away has moved by over 1 Å. Its energy and levels include that rearrangement. ", "HSE06": 2.26, "TASK": 1.06, "r²SCAN": 1.23}]}, {"quantity": "the level +1/0 with the passivant, in eV over the valence edge of the material that each member names", "methods_and_checks": [{"for": ["25%: a vacancy of O, with amorphous InGa₃Zn₂O₈", "75%: a vacancy of O, with amorphous In₃GaZn₂O₈"], "about": "Plane-wave PAW DFT, with waves that fade out about a cutoff of 510 eV and end at 561, the one k-point (¼, ¼, ¼) and 0.01 eV of Gaussian smearing. The meta-GGA r²SCAN and the screened hybrid HSE06 each relaxed all the atoms, at a fixed lattice. The learned potential PET-MAD proposed the forms. Each defect is in its lowest held charge, and a group such as OH is whole unless a note says otherwise. A layer's band edges are calculated apart, in the same functional on a k-mesh, and lined up by the potential at its inner atoms. They are the bulk material's, and lack a thin layer's confinement, though a monolayer's are those of the lone sheet. A crystal's have r²SCAN's shift from spin–orbit coupling, which nothing else has, and a glass's lie in the tails of its bands. Against 10 measured activation energies of H₂'s reaction with dangling bonds and of the H's loss, with zero-point terms, HSE06 was 0.35 eV off on average (16% of their size). That missed our marks, but beat predicting no change between like cases. The others' mean misses were: HISS 0.36 eV (17%), r²SCAN 0.39 eV (18%). At the Si and Ge of a channel, its barriers counted from H₂ in the gas were on average 0.33 eV too low (21%), and its energies to free an H atom 0.48 eV too high (18%). Some of the measured barriers count from H₂ dissolved in the oxide, which could move that first error by 0.1 eV (6%) either way. Those are all in Si, SiGe, SiC or SiO₂, and no other material's, passivant's or step's energy was checked. r²SCAN's anharmonic X–H stretches were on average 2.6% from 12 measured ones, some of them on free surfaces. That failed our check, as it did no better between like cases than predicting no change. Against 10 measured levels of dangling bonds at Si and SiC under SiO₂, HSE06 was 0.58 eV off on average (28% of the gap). That failed our check, as it did no better between like cases than predicting no change. On Si its +1/0 levels were on average 0.31 eV too low (28%), and its 0/−1 levels 0.13 eV too high (12%). On SiC those of a C adatom over a second-layer C, which may not be the measured centre, were 2.01 eV too high (62%). Against 46 measured levels of main-group defects in bulk crystals, placed in the middle of such stacks' channels, HSE06 gave a value for 43, and was 0.13 eV off on average (7% of the gap). That missed our marks, but beat predicting no change between like cases. Against 24 measured levels of transition metals placed likewise, HSE06 was 0.18 eV off on average (13% of the gap). That passed our check. Against 9 measured levels in insulators, which are less surely assigned, HSE06 gave a value for 7, and was 0.54 eV off on average (8% of the insulator's calculated gap), mostly too low. That missed our marks, but beat predicting no change between like cases. Against 36 measured valence offsets at insulators, HSE06 was 0.73 eV off on average (36% of their size), mostly too low. That missed our marks, but beat predicting no change between like cases. HSE06's isotropic hyperfine couplings were a median of 22% from 9 measured ones. That missed our marks, but beat predicting no change between like cases."}, {"for": ["50%: a vacancy of O, with amorphous InGaZnO₄"], "about": "Plane-wave PAW DFT, with waves that fade out about a cutoff of 510 eV and end at 561, the one k-point (¼, ¼, ¼) and 0.01 eV of Gaussian smearing. The meta-GGA r²SCAN and the screened hybrid HSE06 each relaxed all the atoms, at a fixed lattice. The learned potential PET-MAD proposed the forms. Each defect is in its lowest held charge, and a group such as OH is whole unless a note says otherwise. A layer's band edges are calculated apart, in the same functional on a k-mesh, and lined up by the potential at its inner atoms. They are the bulk material's, and lack a thin layer's confinement, though a monolayer's are those of the lone sheet. A crystal's have r²SCAN's shift from spin–orbit coupling, which nothing else has, and a glass's lie in the tails of its bands. Against 10 measured activation energies of H₂'s reaction with dangling bonds and of the H's loss, with zero-point terms, HSE06 was 0.35 eV off on average (16% of their size). That missed our marks, but beat predicting no change between like cases. The others' mean misses were: HISS 0.36 eV (17%), r²SCAN 0.39 eV (18%). At the Si and Ge of a channel, its barriers counted from H₂ in the gas were on average 0.33 eV too low (21%), and its energies to free an H atom 0.48 eV too high (18%). Some of the measured barriers count from H₂ dissolved in the oxide, which could move that first error by 0.1 eV (6%) either way. Those are all in Si, SiGe, SiC or SiO₂, and no other material's, passivant's or step's energy was checked. r²SCAN's anharmonic X–H stretches were on average 2.6% from 12 measured ones, some of them on free surfaces. That failed our check, as it did no better between like cases than predicting no change. Against 10 measured levels of dangling bonds at Si and SiC under SiO₂, HSE06 was 0.58 eV off on average (28% of the gap). That failed our check, as it did no better between like cases than predicting no change. On Si its +1/0 levels were on average 0.31 eV too low (28%), and its 0/−1 levels 0.13 eV too high (12%). On SiC those of a C adatom over a second-layer C, which may not be the measured centre, were 2.01 eV too high (62%). Against 46 measured levels of main-group defects in bulk crystals, placed in the middle of such stacks' channels, HSE06 gave a value for 43, and was 0.13 eV off on average (7% of the gap). That missed our marks, but beat predicting no change between like cases. Against 24 measured levels of transition metals placed likewise, HSE06 was 0.18 eV off on average (13% of the gap). That passed our check. Against 9 measured levels in insulators, which are less surely assigned, HSE06 gave a value for 7, and was 0.54 eV off on average (8% of the insulator's calculated gap), mostly too low. That missed our marks, but beat predicting no change between like cases. Against 36 measured valence offsets at insulators, HSE06 was 0.73 eV off on average (36% of their size), mostly too low. That missed our marks, but beat predicting no change between like cases. HSE06's isotropic hyperfine couplings were a median of 22% from 9 measured ones. That missed our marks, but beat predicting no change between like cases. For amorphous Al₂O₃ on amorphous InGaZnO₄, the HSE06 barrier for holes from amorphous InGaZnO₄ into amorphous Al₂O₃, as a mean over its interfaces, is 1.21 eV (127%) under one laboratory's measurement, and has the opposite sign, so which side's band edge is the higher is probably wrong here."}], "members": [{"member": "25%: a vacancy of O, with amorphous InGa₃Zn₂O₈", "note": "In HSE06 these two charges are never the lowest together. In HSE06's charge +5 the passivant has left the vacancy's neighbours, and bonds only to O138. That charge's energies and levels are those of the open vacancy with the passivant beside it. Bare: In charge +2 the atoms ended in different forms in HSE06 and r²SCAN, so part of their difference is one of structure. Bare: In HSE06's charge +2 the stack has rebonded well beyond the defect, and an atom over 5 Å away has moved by over 1 Å. Its energy and levels include that rearrangement. With the passivant: In r²SCAN charge +5 lies 1.25 eV lower, by its relaxation alone, once the defect has moved to a site nearby, which isn't counted here. With the passivant: In HSE06 these atoms have left their sites in the clean stack, by up to 3.2 Å: in charge +5, +4, +3 and +2, O138. The energies and levels of such a charge include that rearrangement. With the passivant: In charge +1 the atoms ended in different forms in HSE06 and r²SCAN, so part of their difference is one of structure. With the passivant: In HSE06 the far atoms' potential fits the model of charge +5 poorly, so its correction is less sure. ", "r²SCAN": 0.83}, {"member": "50%: a vacancy of O, with amorphous InGaZnO₄", "note": "In HSE06 these two charges are never the lowest together. In HSE06's charge +5 and +4 the passivated vacancy has moved or spread, by the test that the bare one has. Such a charge's energies and levels include that rearrangement. Bare: In r²SCAN charge +2 lies 0.15 eV lower, by its relaxation alone, once the defect has moved to a site nearby, which isn't counted here. With the passivant: In HSE06 these atoms have left their sites in the clean stack, by up to 3.7 Å: in charge +5, N271, Ga6, O246 and O266; in charge +4, N271, Ga6, Zn60, O246 and O266; in charge +3 and +2, O266. The energies and levels of such a charge include that rearrangement. With the passivant: In charge +4 the atoms ended in different forms in HSE06 and r²SCAN, so part of their difference is one of structure. With the passivant: In HSE06's charge +4 the stack has rebonded well beyond the defect, and an atom over 5 Å away has moved by over 1 Å. Its energy and levels include that rearrangement. ", "HSE06": 2.0, "HISS": 2.42, "TASK": 0.92, "r²SCAN": 0.91}, {"member": "75%: a vacancy of O, with amorphous In₃GaZn₂O₈", "note": "In HSE06 these two charges are never the lowest together. In HSE06's charge +2 the passivant is beyond a covalent bond's length from every atom of the stack. With the passivant: In HSE06 these atoms have left their sites in the clean stack, by up to 2.0 Å: in charge +5, Zn47 and O226; in charge +4 and +3, O226. The energies and levels of such a charge include that rearrangement. With the passivant: In charge +1 the atoms ended in different forms in HSE06 and r²SCAN, so part of their difference is one of structure. ", "HSE06": 1.1, "HISS": 1.71, "TASK": 0.36, "r²SCAN": 0.29}]}, {"quantity": "the level 0/−1 with the passivant, in eV over the valence edge of the material that each member names", "methods_and_checks": [{"for": ["25%: a vacancy of O, with amorphous InGa₃Zn₂O₈", "75%: a vacancy of O, with amorphous In₃GaZn₂O₈"], "about": "Plane-wave PAW DFT, with waves that fade out about a cutoff of 510 eV and end at 561, the one k-point (¼, ¼, ¼) and 0.01 eV of Gaussian smearing. The meta-GGA r²SCAN and the screened hybrid HSE06 each relaxed all the atoms, at a fixed lattice. The learned potential PET-MAD proposed the forms. Each defect is in its lowest held charge, and a group such as OH is whole unless a note says otherwise. A layer's band edges are calculated apart, in the same functional on a k-mesh, and lined up by the potential at its inner atoms. They are the bulk material's, and lack a thin layer's confinement, though a monolayer's are those of the lone sheet. A crystal's have r²SCAN's shift from spin–orbit coupling, which nothing else has, and a glass's lie in the tails of its bands. Against 10 measured activation energies of H₂'s reaction with dangling bonds and of the H's loss, with zero-point terms, HSE06 was 0.35 eV off on average (16% of their size). That missed our marks, but beat predicting no change between like cases. The others' mean misses were: HISS 0.36 eV (17%), r²SCAN 0.39 eV (18%). At the Si and Ge of a channel, its barriers counted from H₂ in the gas were on average 0.33 eV too low (21%), and its energies to free an H atom 0.48 eV too high (18%). Some of the measured barriers count from H₂ dissolved in the oxide, which could move that first error by 0.1 eV (6%) either way. Those are all in Si, SiGe, SiC or SiO₂, and no other material's, passivant's or step's energy was checked. r²SCAN's anharmonic X–H stretches were on average 2.6% from 12 measured ones, some of them on free surfaces. That failed our check, as it did no better between like cases than predicting no change. Against 10 measured levels of dangling bonds at Si and SiC under SiO₂, HSE06 was 0.58 eV off on average (28% of the gap). That failed our check, as it did no better between like cases than predicting no change. On Si its +1/0 levels were on average 0.31 eV too low (28%), and its 0/−1 levels 0.13 eV too high (12%). On SiC those of a C adatom over a second-layer C, which may not be the measured centre, were 2.01 eV too high (62%). Against 46 measured levels of main-group defects in bulk crystals, placed in the middle of such stacks' channels, HSE06 gave a value for 43, and was 0.13 eV off on average (7% of the gap). That missed our marks, but beat predicting no change between like cases. Against 24 measured levels of transition metals placed likewise, HSE06 was 0.18 eV off on average (13% of the gap). That passed our check. Against 9 measured levels in insulators, which are less surely assigned, HSE06 gave a value for 7, and was 0.54 eV off on average (8% of the insulator's calculated gap), mostly too low. That missed our marks, but beat predicting no change between like cases. Against 36 measured valence offsets at insulators, HSE06 was 0.73 eV off on average (36% of their size), mostly too low. That missed our marks, but beat predicting no change between like cases. HSE06's isotropic hyperfine couplings were a median of 22% from 9 measured ones. That missed our marks, but beat predicting no change between like cases."}, {"for": ["50%: a vacancy of O, with amorphous InGaZnO₄"], "about": "Plane-wave PAW DFT, with waves that fade out about a cutoff of 510 eV and end at 561, the one k-point (¼, ¼, ¼) and 0.01 eV of Gaussian smearing. The meta-GGA r²SCAN and the screened hybrid HSE06 each relaxed all the atoms, at a fixed lattice. The learned potential PET-MAD proposed the forms. Each defect is in its lowest held charge, and a group such as OH is whole unless a note says otherwise. A layer's band edges are calculated apart, in the same functional on a k-mesh, and lined up by the potential at its inner atoms. They are the bulk material's, and lack a thin layer's confinement, though a monolayer's are those of the lone sheet. A crystal's have r²SCAN's shift from spin–orbit coupling, which nothing else has, and a glass's lie in the tails of its bands. Against 10 measured activation energies of H₂'s reaction with dangling bonds and of the H's loss, with zero-point terms, HSE06 was 0.35 eV off on average (16% of their size). That missed our marks, but beat predicting no change between like cases. The others' mean misses were: HISS 0.36 eV (17%), r²SCAN 0.39 eV (18%). At the Si and Ge of a channel, its barriers counted from H₂ in the gas were on average 0.33 eV too low (21%), and its energies to free an H atom 0.48 eV too high (18%). Some of the measured barriers count from H₂ dissolved in the oxide, which could move that first error by 0.1 eV (6%) either way. Those are all in Si, SiGe, SiC or SiO₂, and no other material's, passivant's or step's energy was checked. r²SCAN's anharmonic X–H stretches were on average 2.6% from 12 measured ones, some of them on free surfaces. That failed our check, as it did no better between like cases than predicting no change. Against 10 measured levels of dangling bonds at Si and SiC under SiO₂, HSE06 was 0.58 eV off on average (28% of the gap). That failed our check, as it did no better between like cases than predicting no change. On Si its +1/0 levels were on average 0.31 eV too low (28%), and its 0/−1 levels 0.13 eV too high (12%). On SiC those of a C adatom over a second-layer C, which may not be the measured centre, were 2.01 eV too high (62%). Against 46 measured levels of main-group defects in bulk crystals, placed in the middle of such stacks' channels, HSE06 gave a value for 43, and was 0.13 eV off on average (7% of the gap). That missed our marks, but beat predicting no change between like cases. Against 24 measured levels of transition metals placed likewise, HSE06 was 0.18 eV off on average (13% of the gap). That passed our check. Against 9 measured levels in insulators, which are less surely assigned, HSE06 gave a value for 7, and was 0.54 eV off on average (8% of the insulator's calculated gap), mostly too low. That missed our marks, but beat predicting no change between like cases. Against 36 measured valence offsets at insulators, HSE06 was 0.73 eV off on average (36% of their size), mostly too low. That missed our marks, but beat predicting no change between like cases. HSE06's isotropic hyperfine couplings were a median of 22% from 9 measured ones. That missed our marks, but beat predicting no change between like cases. For amorphous Al₂O₃ on amorphous InGaZnO₄, the HSE06 barrier for holes from amorphous InGaZnO₄ into amorphous Al₂O₃, as a mean over its interfaces, is 1.21 eV (127%) under one laboratory's measurement, and has the opposite sign, so which side's band edge is the higher is probably wrong here."}], "members": [{"member": "25%: a vacancy of O, with amorphous InGa₃Zn₂O₈", "note": "In HSE06 these two charges are never the lowest together. In HSE06's charge +5 the passivant has left the vacancy's neighbours, and bonds only to O138. That charge's energies and levels are those of the open vacancy with the passivant beside it. Bare: In charge +2 the atoms ended in different forms in HSE06 and r²SCAN, so part of their difference is one of structure. Bare: In HSE06's charge +2 the stack has rebonded well beyond the defect, and an atom over 5 Å away has moved by over 1 Å. Its energy and levels include that rearrangement. With the passivant: In r²SCAN charge +5 lies 1.25 eV lower, by its relaxation alone, once the defect has moved to a site nearby, which isn't counted here. With the passivant: In HSE06 these atoms have left their sites in the clean stack, by up to 3.2 Å: in charge +5, +4, +3 and +2, O138. The energies and levels of such a charge include that rearrangement. With the passivant: In charge +1 the atoms ended in different forms in HSE06 and r²SCAN, so part of their difference is one of structure. With the passivant: In HSE06 the far atoms' potential fits the model of charge +5 poorly, so its correction is less sure. ", "HSE06": 2.44, "HISS": 3.19, "TASK": 1.39, "r²SCAN": 1.59}, {"member": "50%: a vacancy of O, with amorphous InGaZnO₄", "note": "In HSE06's charge +5 and +4 the passivated vacancy has moved or spread, by the test that the bare one has. Such a charge's energies and levels include that rearrangement. Bare: In r²SCAN charge +2 lies 0.15 eV lower, by its relaxation alone, once the defect has moved to a site nearby, which isn't counted here. With the passivant: In HSE06 these atoms have left their sites in the clean stack, by up to 3.7 Å: in charge +5, N271, Ga6, O246 and O266; in charge +4, N271, Ga6, Zn60, O246 and O266; in charge +3 and +2, O266. The energies and levels of such a charge include that rearrangement. With the passivant: In charge +4 the atoms ended in different forms in HSE06 and r²SCAN, so part of their difference is one of structure. With the passivant: In HSE06's charge +4 the stack has rebonded well beyond the defect, and an atom over 5 Å away has moved by over 1 Å. Its energy and levels include that rearrangement. ", "HSE06": 2.27, "HISS": 2.96, "TASK": 1.31, "r²SCAN": 1.41}, {"member": "75%: a vacancy of O, with amorphous In₃GaZn₂O₈", "note": "In HSE06's charge +2 the passivant is beyond a covalent bond's length from every atom of the stack. With the passivant: In HSE06 these atoms have left their sites in the clean stack, by up to 2.0 Å: in charge +5, Zn47 and O226; in charge +4 and +3, O226. The energies and levels of such a charge include that rearrangement. With the passivant: In charge +1 the atoms ended in different forms in HSE06 and r²SCAN, so part of their difference is one of structure. ", "HSE06": 2.37, "HISS": 3.0, "TASK": 1.56, "r²SCAN": 1.52}], "agreement": {"margin": 0.05, "HISS against HSE06": {"on_each_member's_sign": {"agree": 3, "disagree": 0}, "on_each_pair's_order": {"agree": 2, "disagree": 0, "too_close_to_tell": 1}, "mean_difference": 0.69, "mean_absolute_difference_as_percent_of_the_mean_size": 29.2, "mean_absolute_difference_in_changes_between_members_as_percent_of_their_mean_size": 70.6}, "TASK against HSE06": {"on_each_member's_sign": {"agree": 3, "disagree": 0}, "on_each_pair's_order": {"agree": 2, "disagree": 1}, "mean_difference": -0.94, "mean_absolute_difference_as_percent_of_the_mean_size": 39.8, "mean_absolute_difference_in_changes_between_members_as_percent_of_their_mean_size": 141.2}, "r²SCAN against HSE06": {"on_each_member's_sign": {"agree": 3, "disagree": 0}, "on_each_pair's_order": {"agree": 3, "disagree": 0}, "mean_difference": -0.853, "mean_absolute_difference_as_percent_of_the_mean_size": 36.2, "mean_absolute_difference_in_changes_between_members_as_percent_of_their_mean_size": 5.9}}}]}